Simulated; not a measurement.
{"property": "adsorption energy", "adsorbate": "Cr(CO)6", "adsorbate_name": "hexacarbonylchromium", "adsorbate_formula": "C6CrO6", "surface": "α-cristobalite SiO₂(101) with 4.9 single silanols per nm²", "series": ["Adsorption of the metal carbonyls on α-cristobalite SiO₂(101) with 4.9 single silanols per nm², changing the metal", "Adsorption of compounds of Cr on α-cristobalite SiO₂(101) with 4.9 single silanols per nm², changing the ligands", "Adsorption of Cr(CO)6 on hydroxylated crystalline oxides, changing the oxide", "Adsorption of Cr(CO)6 on hydroxylated SiO₂, changing its form and face", "Adsorption of Cr(CO)6 on the metals, nitrides and oxides that meet in selective deposition, changing the surface"], "definition": "The energy of the slab with one adsorbate, less those of the relaxed clean slab and the free adsorbate, so that a negative one means binding. It has no zero-point, thermal or spin–orbit term.", "method": "Plane-wave PAW DFT, with a dipole correction and Gaussian smearing of 0.01 eV, extrapolated to none. r²SCAN+rVV10 relaxed the slabs at a cutoff of 570 eV with the Γ point. rev-vdW-DF2, RPBE-D3, HSE06-D3 and ωB97M-V are self-consistent single points on those structures, at 510 eV (570 for ωB97M-V). D3 is the dftd3 library's, with zero damping for RPBE and Becke–Johnson damping for HSE06. The free adsorbate is in a box, at Γ, relaxed from a conformer that the learned potential OrbMol chose. The DFT code's cutoffs are the middle of a smooth edge, and its single points have its search for lower electronic states. The slab's runs have no spin, and that with the adsorbate was tested for a magnetic state.", "slab": "The slab was cut from the bulk crystal, with two sheets of tetrahedra. Its lowest layers are held at the bulk's places, and their cut bonds are capped with H. Its top was annealed with the learned potential PET-MAD-S 1.6, and r²SCAN+rVV10 then chose among several forms. Its cell has 64 O, 32 Si and 16 H, and one adsorbate on one side, which is 0.61 per nm².", "search": "The learned potential PET-MAD with D3 and another learned potential proposed poses from 240 starts and 54 further moves. DFT took a few steps in 10 trials, and went on to relax 4. The search was for the whole molecule, and didn't look for its reactions, whose products may lie much lower. Starts were put in contact, so a barrier may lie between the gas and a structure here.", "known_errors": "Against 14 measured energies of small molecules on hydroxylated silica, r²SCAN+rVV10 failed our check. It missed them by 0.51 eV on average (95% of their mean), mostly binding too strongly, and changes between like cases by 0.30 eV (326%). The other methods' errors in the energies were 83% in rev-vdW-DF2, 78% in RPBE-D3, 101% in HSE06-D3 and 93% in ωB97M-V. All but one of those cases set a powder against the best site of a small patch of glass, which has deep hollows and strained Si. They leave out additions across a Si–O bond, by a rule made after the first results. On quartz, the one crystal, r²SCAN+rVV10's error was 5%. None of those adsorbates had Cr. In 76 adsorptions of molecules on silicon and, less often, its oxide and nitride, mostly weak ones, the mean differences from our values corrected to CCSD(T) were 8% (0.05 eV) for r²SCAN+rVV10, 10% for rev-vdW-DF2, 12% for ωB97M-V, 15% for RPBE-D3 and 17% for HSE06-D3. In 70 random cases, two searches that were at least as thorough as this one differed by over 0.05 eV in five (by up to 1.2 eV, or about 50%), and in a sixth only one of them found a minimum with the molecule whole. So a lower structure is missed in a few per cent or more. In 25 cases, 1.3 to 2 times the area moved the energy by 0.02 eV on average (1%), and 0.19 at most. In 27 cases on nine crystalline faces, a slab half as thick again moved it by 0.01 eV on average (1%) and 0.08 at most, but on rutile TiO₂(110) the thickness moved it by up to 0.3 eV (12%).", "adsorption_energy_eV": {"r²SCAN+rVV10": -0.55, "rev-vdW-DF2": -0.42, "RPBE-D3": -0.46, "HSE06-D3": -0.59, "ωB97M-V": -0.56}, "agreement": "The 5 functionals agree on the sign. They span 0.17 eV, or 31% of r²SCAN+rVV10's value.", "log10_of_the_desorption_rate_per_s": {"about": "Only an estimate, which takes the binding energy for the barrier. Its prefactor of 1e16 per second is assumed, and could be off by two or three powers of ten. Each 0.1 eV of error in the energy is about another, and r²SCAN+rVV10 mostly binds too strongly, so the true rate is probably higher, and may lie outside the range. A reaction may come first.", "150 °C": {"r²SCAN+rVV10": 9, "range_over_the_functionals": [9, 11]}, "300 °C": {"r²SCAN+rVV10": 11, "range_over_the_functionals": [11, 12]}}, "in_r²SCAN+rVV10": {"geometry": {"about": "A bond here is a distance within 0.4 Å of the sum of two covalent radii, or 0.3 Å with H.", "binding": "No atom of it is within bonding distance of the surface, and it has no ordinary hydrogen bond.", "pair_that_comes_nearest_to_a_bond_ang": {"adsorbate O to surface H": 2.51}, "height_of_its_lowest_O_over_the_outermost_O_ang": 0.68, "largest_move_in_the_slab_but_for_H_ang": {"O": 0.09}, "shortest_distance_to_its_periodic_images_ang": 8.98}, "parts_of_the_energy_eV": {"straining_the_slab": 0.02, "straining_the_adsorbate": 0.01, "joining_the_two_in_those_shapes": -0.58}, "rVV10's_term_within_the_whole_eV": -0.35, "bader_charges_e": {"net_on_the_adsorbate's_atoms": -0.01}, "dipole_of_the_free_adsorbate_debye": 0.0, "shift_of_the_vacuum_level_on_adsorption_eV": 0.02, "other_relaxed_structures": [{"binding": "No atom of it is within bonding distance of the surface. It accepts 1 hydrogen bond.", "energy_from_the_same_zero_eV": -0.52}], "structure": {"about": "In Å, from the slab's nearest atom, with z along the outward normal.", "cell_ang": [[12.857, 0.0, 0.0], [-2.052, 12.692, 0.0], [0.0, 0.0, 29.0]], "adsorbate": ["Cr -0.94 -3.82 2.60", "C -2.25 -3.21 1.38", "O -3.08 -2.83 0.70", "C -2.11 -5.24 3.07", "O -2.81 -6.10 3.33", "C 0.33 -4.40 3.89", "O 1.09 -4.74 4.67", "C -1.70 -2.71 3.93", "O -2.16 -2.04 4.73", "C -0.13 -4.99 1.34", "O 0.38 -5.73 0.63", "C 0.21 -2.42 2.06", "O 0.90 -1.57 1.74"], "nearest_atoms_of_the_slab": ["H 0.00 0.00 0.00", "H 2.69 -0.48 0.21", "O 2.29 0.36 -0.04", "O -1.48 -4.36 -1.41", "O -4.07 -4.50 -1.82", "O -0.90 0.04 -0.35", "O 1.05 -4.17 -2.09", "O -0.34 -7.64 -1.84", "O 2.80 -3.16 -0.35", "O 2.25 -7.52 -1.39", "O -3.03 -6.08 -0.06", "Si -2.74 -5.36 -1.49", "O -2.67 -0.98 -2.08", "O -5.19 -1.15 -1.39", "H -2.74 -7.00 0.04", "H -6.35 -3.67 0.17", "Si 0.98 -8.50 -1.47", "O 0.61 -9.21 -0.05", "H 3.70 -3.17 -0.01", "Si -0.42 -3.56 -2.34", "O -6.81 -2.86 -0.05", "Si 2.60 -3.80 -1.84", "Si -1.12 -0.62 -1.82"]}}, "orbital_levels_from_the_vacuum_eV": {"about": "A thin slab's edges differ from a thick crystal's, and may be those of either face. An empty level within 1.2 eV of the vacuum is left out.", "r²SCAN+rVV10": {"clean_slab_over_the_whole_zone": {"highest_filled": -8.31, "lowest_empty": -1.59}, "free_adsorbate": {"highest_filled": -6.6, "lowest_empty": -2.26}, "with_the_adsorbate_on_the_mesh": {"highest_filled": -6.56, "lowest_empty": -2.3, "shares_of_those_on_the_adsorbate": [1.0, 0.99]}}, "HSE06": {"clean_slab_over_the_whole_zone": {"highest_filled": -9.17, "lowest_empty": -1.4}, "free_adsorbate": {"highest_filled": -7.08, "lowest_empty": -1.84}, "with_the_adsorbate_on_the_mesh": {"highest_filled": -7.01, "lowest_empty": -1.86, "shares_of_those_on_the_adsorbate": [1.0, 0.99]}}}, "runs_below": "They are those on the slab with its adsorbate, and any that ran out of memory. The references' had like inputs, and are left out with their warnings. The first steps were stopped after six on purpose, which the DFT code can call a failure.", "run_times": ["relaxations with a learned potential, and not DFT (125 atoms): 58 s on one shared H100.", "search for poses with the learned potential PET-MAD-S 1.6.0 and D3 (125 atoms): 2,505 s on 16 vCPUs (AMD EPYC).", "r²SCAN+rVV10 first steps from several poses in the DFT code, 3 runs (125 atoms): 205 to 461 s each on 8 vCPUs (AMD EPYC).", "r²SCAN+rVV10 relaxation, 4 runs (125 atoms): 291 to 519 s each on 8 vCPUs (AMD EPYC).", "r²SCAN+rVV10 single point, 2 runs (125 atoms): 145 to 423 s each on 8 vCPUs (AMD EPYC).", "rev-vdW-DF2 and RPBE single points (125 atoms): 68 s on 8 vCPUs (AMD EPYC).", "HSE06 single point (125 atoms): 20 s on one H200.", "ωB97M-V single point (125 atoms): 30 s on one H200."]}